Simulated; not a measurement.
{"formula": "K2HfSnS4", "space_group": "P2/m", "property": "effective masses", "method": {"name": "r²SCAN+rVV10 without spin–orbit coupling or phonons, as the bare bands' conductivity masses, averaged over each edge's carriers at 300 K", "program": "The DFT code and BoltzTraP2 26.3.1"}, "notes": ["A carrier's mass is the harmonic mean over directions.", "The distance to the next band is the least at one k-point, among the states within 0.1 eV of the edge.", "Coordinates of k are in the reciprocal axes of the conventional cell."], "caution": "Some of these results are doubtful; see the notes after them.", "structure": {"cell": {"a": 7.085, "b": 3.894, "c": 7.448, "beta": 106.63}, "sites": [["K", "1a", 0, 0, 0], ["K", "1e", 0.5, 0.5, 0], ["Hf", "1f", 0, 0.5, 0.5], ["Sn", "1g", 0.5, 0, 0.5], ["S", "2m", 0.209, 0, 0.6949], ["S", "2n", 0.2339, 0.5, 0.2984]], "relaxed_in": "r²SCAN+rVV10", "starting_structure": "a calculated one from the Alexandria database"}, "values": {"electron_mass_mₑ": 0.66, "electron_masses_by_direction_mₑ": {"along b": 0.28, "at 2° from [101]": 1.1, "at 5° from [10−1]": 20}, "electron_density_of_states_mass_mₑ": 1.5, "effective_density_of_conduction_states_at_300_K_per_cm3": 4.4e+19, "conduction_bottom_at": "Γ", "distance_to_the_next_conduction_band_eV": 1.49, "hole_mass_mₑ": 0.35, "hole_masses_by_direction_mₑ": {"at 2° from a": 0.18, "along b": 0.38, "at 2° from the normal to the ab plane": 2.0}, "hole_density_of_states_mass_mₑ": 0.48, "effective_density_of_valence_states_at_300_K_per_cm3": 8.3e+18, "valence_top_at": "zone-boundary point k = (0.5, 0, 0)", "distance_to_the_next_valence_band_eV": 1.8}, "ground_state": {"method": "r²SCAN+rVV10", "program": "dft", "energy_above_hull_meV_per_atom": 23, "magnetic_order": "none"}, "notes_on_the_results": {"notes": ["The gap of these bands, 0.16 eV, is well under HSE06's with spin–orbit coupling, 0.59, so a light band's mass is probably too light.", "The remaining notes are on the crystal's structure and ground state.", "In r²SCAN+rVV10, a gap as narrow as this crystal's is often half the real one, or less."], "on_the_method": {"known_error": "These bands' gap is far from HSE06's, which our tests don't cover, and a light band's mass can then be off by a factor of two or more."}}, "run_times": {"this_property": ["r²SCAN+rVV10 single point with band energies, 5 runs (8 atoms, 120 k-points): from 8 s (bands at 84 k-points) to 17 s (bands at 320 k-points) on 16 vCPUs, summing to 58 s.", "BoltzTraP2, band interpolation and Boltzmann transport (8 atoms, 2 bands, 586 irreducible k-points): 4 s on 4 vCPUs (AMD EPYC).", "Together these used 16 vCPU-minutes."]}}